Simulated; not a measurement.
{"material": "amorphous SiO₂/largely crystalline HfO₂ with an oxide layer of 50% La and 50% Na", "family": "dipole layers between amorphous silica and largely crystalline hafnia", "design": {"dopant": "Na", "codopant": "La", "share": 50}, "added_cations_1e14_per_cm2": {"La": 3.63, "Na": 3.63}, "method": "Learned potentials made this structure. NEP89 quenched the two films, and PET-MAD relaxed them, and then, with every mass set to 25 u, melted the middle of the stack at 5000 K, held it at 3200 K for 4.5 ps, cooled it to 1400 K in 9 ps and then to 100 K, and relaxed it. r²SCAN at 500 eV (PAW, Γ point, dipole correction) then relaxed it for up to 12 steps, towards 0.12 eV/Å. Atoms tagged 0 stayed where the potentials put them, and those tagged 2 moved as one body. The undoped stacks' and crystalline oxides' values were calculated beforehand in the DFT code, with the same PAW files. A threshold shift is the vacuum step of a blank, which is the same stack with a layer of HfO₂, less this stack's.", "check_against_measurements": "This method missed its check: for six elements, differences between mean shifts were 0.32 V off, where 0.25 was allowed and predicting no change gives 0.44. That supports a large change's direction, and not its size. The other quantities are unchecked. No measured shift was compared for Na.", "limits": "There is no silicon channel, gate metal or fixed charge, and the layer was put at the interface by hand. The potentials have no explicit long-range electrostatics. PET-MAD's energies favour large dipoles more than r²SCAN's do, so it probably exaggerates differences between layers. The slab's free faces can set its gap. The melt's height is fixed by an assumed volume for each oxide, which the added thickness mostly repeats.", "note": "This is one small glass. Its step scatters from glass to glass by 0.6 to 1.2 V, depending on the layer, so only the mean of many is a prediction. A state's shares are as the DFT code divides it among the atoms, and another division would give other shares.", "zero_of_the_shifts": "The blank only adds HfO₂ to HfO₂, which should shift nothing, yet its vacuum step lies 0.26 ± 0.05 V from that of the stack with no layer, for an unknown cause. So the zero of these shifts is unsure by about that much, and those from the blank were mostly more negative than the measured ones.", "threshold_shift_of_all_cells_V": {"mean": -1.167, "standard_error": 0.083, "cells": 125, "mean_from_the_stack_with_no_layer": -0.897}, "r2SCAN": {"vacuum_step_hafnia_less_silica_eV": -1.045, "slab_gap_eV": 4.237, "highest_filled_state_shares": {"Si": 0.0, "O": 0.92, "Hf": 0.03, "Na": 0.0, "La": 0.05}, "lowest_empty_state_shares": {"Si": 0.0, "O": 0.4, "Hf": 0.6, "Na": 0.0, "La": 0.0}, "threshold_shift_V": 0.424, "largest_force_left_eV_per_angstrom": 0.208, "dopants": {"La": {"effective_coordination_number": 5.28, "oxygen_bond_angstrom": 2.392, "share_of_its_oxygens_on_Si": 0.62, "share_of_its_oxygens_on_Hf": 0.62}, "Na": {"effective_coordination_number": 5.05, "oxygen_bond_angstrom": 2.426, "share_of_its_oxygens_on_Si": 0.75, "share_of_its_oxygens_on_Hf": 0.3}}, "Si_O_Si_bridges": 41, "oxygens_on_one_Si": 15, "O_O_bonds": 0}, "structure_from_the_learned_potentials": {"cell_angstrom": [10.5, 10.5, 29.0], "elements": "Si O O Si Si O O O O Si O O O Si O Si O Si O O O O Si O Si Si Si Si O O Si O O O Si Si Si Si O O O O Si O O O Si O O O O O O O O Si O O O O O O O O O Si O Si O Si O Si O O O Hf O O Hf O Hf Hf Hf O O Hf Hf O Hf O O O Hf O Hf O O O O O Hf Hf O O Hf O Hf O O O O O O Hf Hf O O Hf O O O O O Hf O Hf O O O Hf O Hf O O O Hf Hf O O Hf O O O O Na Na La La La O Na O O O O La O O Na O", "tags": "0111101011101010110111000111001100110100100001010011111111011110001000012122112121212112222112111121222122111121111221221211222222122112121121211111111111111111", "positions_angstrom": [[6.169, 8.598, 8.521], [2.896, 1.412, 11.857], [10.05, 3.091, 9.904], [8.847, 10.067, 10.969], [0.84, 3.834, 14.047], [3.147, 6.063, 6.762], [1.211, 4.964, 10.841], [7.966, 6.501, 6.019], [5.636, 7.994, 9.909], [7.939, 0.411, 16.063], [2.344, 3.165, 13.863], [3.481, 0.656, 8.182], [0.091, 3.383, 12.62], [1.668, 5.991, 7.452], [7.41, 9.404, 11.496], [1.436, 3.488, 6.153], [2.959, 8.735, 13.182], [2.263, 9.357, 14.549], [7.749, 8.847, 8.713], [1.018, 8.304, 14.858], [4.959, 1.221, 10.202], [3.308, 6.76, 11.252], [9.06, 3.06, 6.499], [9.16, 4.525, 7.143], [2.323, 1.757, 8.37], [10.36, 4.107, 11.143], [7.859, 5.405, 12.416], [1.827, 6.462, 10.582], [2.502, 4.258, 5.14], [5.231, 5.897, 5.362], [8.79, 7.863, 9.415], [9.04, 5.004, 11.339], [0.892, 1.212, 8.891], [1.892, 6.64, 8.932], [6.536, 7.756, 11.28], [0.201, 1.922, 16.566], [6.396, 6.218, 6.506], [3.888, 7.494, 12.604], [6.425, 4.864, 7.443], [9.197, 1.808, 7.532], [3.85, 3.336, 18.205], [5.918, 7.503, 7.362], [6.14, 3.351, 6.866], [2.119, 2.193, 6.817], [5.834, 2.175, 7.936], [2.894, 2.739, 9.525], [3.899, 4.96, 5.79], [5.319, 8.251, 12.36], [10.445, 3.09, 5.558], [4.702, 3.563, 6.117], [3.956, 6.378, 13.768], [7.371, 4.04, 13.138], [0.909, 7.519, 11.342], [9.195, 7.996, 20.034], [6.418, 6.089, 11.879], [3.838, 2.285, 10.796], [4.474, 3.516, 11.522], [8.838, 0.847, 9.946], [7.493, 2.953, 5.984], [4.389, 1.699, 14.101], [8.046, 7.214, 10.676], [9.776, 8.981, 10.074], [9.734, 10.311, 12.282], [9.209, 6.753, 8.35], [0.376, 6.528, 6.532], [5.028, 0.92, 8.6], [7.181, 1.164, 14.857], [9.854, 1.72, 9.015], [5.696, 10.062, 8.1], [9.309, 6.097, 6.902], [1.32, 4.409, 7.513], [2.895, 1.647, 13.498], [7.38, 10.07, 22.042], [2.174, 5.38, 16.543], [2.126, 2.334, 23.808], [5.63, 3.706, 22.332], [0.422, 2.938, 17.868], [3.95, 5.89, 18.284], [3.882, 6.289, 23.435], [2.167, 8.732, 20.097], [2.13, 3.704, 22.335], [5.615, 9.943, 18.559], [9.129, 8.956, 22.335], [5.59, 3.476, 20.199], [5.632, 5.144, 23.859], [5.697, 4.701, 18.47], [0.222, 2.059, 19.765], [7.378, 7.544, 21.851], [0.382, 6.291, 23.435], [0.377, 7.543, 21.851], [9.13, 7.585, 23.808], [5.653, 8.701, 20.242], [2.324, 9.935, 17.898], [5.632, 10.394, 23.858], [2.181, 4.753, 18.487], [4.055, 8.593, 18.201], [1.075, 8.253, 17.711], [9.125, 3.454, 20.196], [2.127, 7.584, 23.81], [9.098, 0.961, 19.563], [2.129, 8.955, 22.336], [7.382, 6.29, 23.434], [3.874, 7.543, 21.852], [9.2, 1.312, 16.577], [0.38, 1.041, 23.433], [0.38, 10.068, 22.045], [7.473, 2.158, 19.737], [7.311, 6.056, 18.139], [1.964, 0.884, 19.432], [5.345, 4.524, 16.282], [0.376, 2.292, 21.849], [7.023, 3.159, 18.065], [1.25, 0.712, 16.748], [7.265, 7.354, 19.744], [0.677, 6.653, 16.226], [9.13, 10.394, 23.858], [3.873, 2.292, 21.849], [7.731, 7.613, 16.502], [0.382, 4.82, 22.046], [2.13, 10.393, 23.859], [4.058, 0.684, 17.941], [5.627, 2.335, 23.804], [2.077, 3.385, 20.145], [3.908, 7.292, 19.803], [2.133, 5.142, 23.86], [3.88, 1.041, 23.433], [9.127, 2.335, 23.804], [3.88, 4.819, 22.045], [5.628, 7.585, 23.807], [9.13, 3.706, 22.333], [0.695, 5.392, 14.377], [7.381, 1.042, 23.431], [3.879, 10.068, 22.045], [5.721, 0.948, 19.869], [6.154, 7.432, 15.498], [5.629, 8.956, 22.334], [3.79, 2.016, 19.682], [7.375, 2.295, 21.848], [5.634, 6.151, 20.056], [0.6, 7.433, 19.603], [9.131, 5.144, 23.858], [0.356, 5.84, 18.31], [7.381, 4.821, 22.043], [8.41, 6.529, 13.427], [1.433, 9.949, 11.069], [9.016, 4.536, 17.818], [9.973, 7.96, 13.01], [5.137, 4.376, 13.425], [4.138, 6.876, 16.098], [6.778, 0.489, 17.251], [8.753, 2.138, 13.489], [0.188, 2.85, 15.207], [2.191, 6.143, 20.008], [7.138, 8.619, 18.181], [3.143, 9.314, 15.894], [5.298, 2.209, 16.276], [8.393, 9.382, 15.758], [9.273, 6.436, 16.163], [6.014, 10.351, 13.234], [1.971, 0.403, 14.052]]}, "structure_after_r2SCAN": {"cell_angstrom": [10.5, 10.5, 29.0], "elements": "Si O O Si Si O O O O Si O O O Si O Si O Si O O O O Si O Si Si Si Si O O Si O O O Si Si Si Si O O O O Si O O O Si O O O O O O O O Si O O O O O O O O O Si O Si O Si O Si O O O Hf O O Hf O Hf Hf Hf O O Hf Hf O Hf O O O Hf O Hf O O O O O Hf Hf O O Hf O Hf O O O O O O Hf Hf O O Hf O O O O O Hf O Hf O O O Hf O Hf O O O Hf Hf O O Hf O O O O Na Na La La La O Na O O O O La O O Na O", "tags": "0111101011101010110111000111001100110100100001010011111111011110001000012122112121212112222112111121222122111121111221221211222222122112121121211111111111111111", "positions_angstrom": [[6.169, 8.598, 8.521], [2.868, 1.256, 11.698], [9.991, 3.141, 9.824], [8.876, 10.073, 10.942], [0.928, 3.447, 13.884], [3.147, 6.063, 6.762], [1.266, 4.894, 10.801], [7.966, 6.501, 6.019], [5.7, 7.93, 9.904], [8.09, -0.194, 15.639], [2.46, 2.865, 13.786], [3.481, 0.656, 8.182], [0.207, 3.089, 12.433], [1.668, 5.991, 7.452], [7.476, 9.35, 11.471], [1.436, 3.488, 6.153], [3.0, 8.652, 12.924], [2.338, 9.104, 14.359], [7.749, 8.847, 8.713], [1.132, 8.005, 14.649], [5.001, 1.21, 10.2], [3.364, 6.698, 11.086], [9.06, 3.06, 6.499], [9.16, 4.525, 7.143], [2.323, 1.757, 8.37], [10.422, 4.043, 11.115], [7.959, 5.315, 12.54], [1.839, 6.408, 10.56], [2.502, 4.258, 5.14], [5.231, 5.897, 5.362], [8.813, 7.874, 9.4], [9.209, 5.023, 11.517], [0.892, 1.212, 8.891], [1.892, 6.64, 8.932], [6.612, 7.654, 11.266], [0.341, 1.353, 16.25], [6.396, 6.218, 6.506], [3.924, 7.377, 12.458], [6.425, 4.864, 7.443], [9.197, 1.808, 7.532], [4.035, 2.762, 17.867], [5.918, 7.503, 7.362], [6.14, 3.351, 6.866], [2.119, 2.193, 6.817], [5.834, 2.175, 7.936], [2.94, 2.749, 9.495], [3.899, 4.96, 5.79], [5.384, 8.121, 12.327], [10.445, 3.09, 5.558], [4.702, 3.563, 6.117], [3.869, 6.256, 13.604], [7.482, 3.921, 13.179], [0.923, 7.448, 11.342], [9.419, 7.441, 19.658], [6.574, 6.019, 11.926], [3.843, 2.251, 10.779], [4.45, 3.42, 11.616], [8.83, 0.851, 9.933], [7.493, 2.953, 5.984], [4.458, 1.282, 13.861], [8.132, 7.175, 10.675], [9.809, 8.99, 10.046], [9.773, 10.332, 12.244], [9.209, 6.753, 8.35], [0.376, 6.528, 6.532], [5.028, 0.92, 8.6], [7.3, 0.644, 14.516], [9.854, 1.72, 9.015], [5.696, 10.062, 8.1], [9.309, 6.097, 6.902], [1.32, 4.409, 7.513], [2.947, 1.361, 13.341], [7.633, 9.468, 21.691], [2.412, 4.978, 16.238], [2.379, 1.733, 23.457], [5.884, 3.104, 21.981], [0.552, 2.367, 17.544], [4.214, 5.336, 17.945], [4.135, 5.688, 23.084], [2.405, 8.171, 19.782], [2.383, 3.103, 21.984], [5.865, 9.355, 18.227], [9.382, 8.354, 21.984], [5.801, 2.878, 19.838], [5.886, 4.542, 23.508], [5.95, 4.105, 18.086], [0.457, 1.492, 19.426], [7.632, 6.942, 21.5], [0.635, 5.689, 23.084], [0.63, 6.941, 21.5], [9.383, 6.984, 23.457], [5.944, 8.112, 19.874], [2.521, 9.431, 17.689], [5.885, 9.793, 23.507], [2.445, 4.221, 18.159], [4.249, 8.062, 17.905], [1.342, 7.718, 17.428], [9.366, 2.868, 19.86], [2.38, 6.983, 23.459], [9.355, 0.373, 19.186], [2.382, 8.353, 21.985], [7.635, 5.689, 23.083], [4.128, 6.941, 21.501], [9.406, 0.616, 16.144], [0.633, 0.44, 23.082], [0.633, 9.467, 21.694], [7.735, 1.556, 19.386], [7.54, 5.38, 17.787], [2.196, 0.335, 19.178], [5.526, 3.822, 15.989], [0.629, 1.691, 21.498], [7.262, 2.534, 17.723], [1.426, 0.183, 16.514], [7.515, 6.746, 19.302], [0.846, 6.189, 15.954], [9.383, 9.792, 23.507], [4.126, 1.691, 21.498], [7.851, 6.908, 15.883], [0.635, 4.218, 21.694], [2.384, 9.792, 23.508], [4.289, 0.111, 17.706], [5.88, 1.734, 23.453], [2.315, 2.836, 19.806], [4.182, 6.702, 19.478], [2.386, 4.541, 23.509], [4.134, 0.44, 23.082], [9.38, 1.734, 23.453], [4.133, 4.218, 21.694], [5.881, 6.984, 23.455], [9.383, 3.105, 21.982], [0.756, 4.99, 14.219], [7.634, 0.441, 23.08], [4.132, 9.467, 21.694], [6.024, 0.347, 19.54], [6.202, 6.355, 15.12], [5.882, 8.355, 21.983], [4.064, 1.475, 19.36], [7.629, 1.693, 21.497], [5.895, 5.565, 19.715], [0.839, 6.859, 19.287], [9.384, 4.543, 23.507], [0.607, 5.271, 18.028], [7.634, 4.22, 21.692], [8.454, 6.43, 13.633], [1.508, 9.835, 11.001], [9.273, 3.955, 17.502], [9.916, 8.005, 12.929], [5.23, 4.283, 13.548], [4.192, 6.634, 15.926], [7.011, -0.157, 16.891], [8.814, 1.912, 13.348], [0.262, 2.384, 14.962], [2.465, 5.583, 19.686], [7.187, 7.874, 17.624], [3.335, 8.98, 15.624], [5.479, 1.572, 15.974], [8.46, 8.77, 15.226], [9.474, 5.876, 16.065], [5.91, 10.381, 12.766], [1.981, 0.16, 13.919]]}, "run_times": ["melt and quench of 2 cells with the learned potential PET-MAD, 64 runs (160 atoms): 2,275 to 6,032 s each on 4 vCPUs (AMD EPYC, Intel Xeon).", "r²SCAN relaxation, 125 runs (160 atoms): 146 to 963 s each on 16 vCPUs (AMD EPYC, Intel Xeon).", "HSE06 single point, 4 runs (160 atoms): 442 to 851 s each on 16 vCPUs (AMD EPYC, Intel Xeon)."]}